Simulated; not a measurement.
{"formula": "Rb2FeSbF6", "space_group": "I4/mmm", "property": "magnetic ground state among collinear orders", "method": {"name": "r²SCAN+U (U = 2.5 eV on Fe)", "program": "dft", "known_error": "On oxides and halides with a U in our tests, it told rightly whether a magnet has a net moment or is an antiferromagnet in 158 of 184, missed measured ordered moments by 0.3 μB on average, and gave an order to 10 of 11 that really have none. Its competing phases and elements may have used any of our builds. Put on one zero, their energies agreed within 0.13 meV per atom in nine of ten, but about one magnetic run in fifty ended in another state."}, "notes": ["The moments are spins alone, and a site's is that within a sphere whose radius is about 0.4 of its atom's shortest bond.", "A label such as F2 counts that element's sites, in the structure's order.", "The values with spin–orbit coupling rest on a further run, with no atom moved and the spins started along c. All the others leave it out.", "In our tests on five chlorides and bromides, the gap in r²SCAN with a U was up to 1.5 eV too narrow. We have tested no fluoride, whose gap may be several eV too narrow."], "caution": "Some of these results are doubtful; see the notes after them.", "structure": {"cell": {"a": 6.085, "c": 10.063}, "sites": [["Rb", "4d", 0, 0.5, 0.25], ["Fe", "2a", 0, 0, 0], ["Sb", "2b", 0, 0, 0.5], ["F", "4e", 0, 0, 0.1939], ["F", "8h", 0.247, 0.247, 0]], "relaxed_in": "r²SCAN+U (U = 2.5 eV on Fe)", "starting_structure": "a calculated one from the Alexandria database"}, "values": {"magnetic_order": "antiferromagnetic", "kind_of_order_is_decided_in_this_method": true, "net_moment_μB_per_formula_unit": 0.0, "site_moments_μB": {"Fe": [3.38, -3.38], "Sb": [0.15, -0.15], "F2": [0.04, -0.04, 0.0]}, "with_spin_orbit": {"sizes_of_spin_moments_μB": {"Fe": 3.38, "Sb": 0.15}}, "without_it_on_the_same_k_points": {"sizes_of_spin_moments_μB": {"Fe": 3.38, "Sb": 0.15}}, "list_of_orders": [{"order": "the ground state's order (spins opposed in all of the Fe–Fe pairs at 6.08 Å and half at 6.62 Å)", "energy_meV_per_magnetic_atom": -3.3}, {"order": "parallel spins", "energy_meV_per_magnetic_atom": 0}, {"order": "spins opposed in none of the Fe–Fe pairs at 6.08 Å and all at 6.62 Å", "energy_meV_per_magnetic_atom": 38}, {"order": "spins opposed in half of the Fe–Fe pairs at 6.08 Å and half at 6.62 Å", "energy_meV_per_magnetic_atom": 367}]}, "ground_state": {"method": "r²SCAN+U", "program": "dft", "energy_above_hull_meV_per_atom": 215}, "notes_on_the_results": {"notes": ["By their coarse meshes of k-points, the list's energies can be several meV off.", "Spins are opposed in all of the Fe–Fe pairs at 6.08 Å and in half at 6.62 Å. The spins form alternating (110) layers, 4.3 Å apart. With its spins parallel, the net moment is 3.00 μB per formula unit, which counts the spin outside the spheres too.", "This is the lowest state found from five collinear starts. The list's distances and energies, per Fe, are from rougher runs with fewer k-points, on the structure relaxed from parallel spins. With the full k-points, and relaxed only where that promised a gain, this state lies 3.3 meV per Fe below parallel spins. Relaxing this order promised next to no gain, so its structure is the one to which the parallel start relaxed. The list leaves out the state without moments, which lies at +2638. In the list, the state at +367 is a metal.", "The electrons with a U may settle in several states, and this is the lowest that a search found in this cell."]}}